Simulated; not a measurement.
{"formula": "K2Cu3P4O12F4", "space_group": "P2_1/c", "property": "refractive index and optical absorption", "method": {"name": "r²SCAN by independent particles, moved to HSE06's gap, without excitons, local fields, phonons or spin–orbit coupling", "program": "dft", "known_error": "We have no test on magnets, and in our tests on 54 other crystals with direct gaps over 1.2 eV, it missed the refractive index measured below the gap by 3% on average."}, "notes": ["The onsets share the error of HSE06's gap. In our tests on nine magnetic oxides of copper, HSE06's gap was always wider than the measured one, by 1.4 eV on average.", "Coordinates of k are in the reciprocal axes of the conventional cell.", "The remaining notes are on the crystal's structure and ground state.", "r²SCAN can choose the wrong magnetic order, or give one to a crystal that really has none."], "caution": "Some of these results are doubtful; see the notes after them.", "structure": {"cell": {"a": 11.32, "b": 5.126, "c": 13.813, "beta": 127.09}, "sites": [["K", "4e", 0.3087, 0.0245, 0.971], ["Cu", "2a", 0, 0, 0], ["Cu", "4e", 0.2841, 0.5131, 0.1753], ["P", "4e", 0.0246, 0.504, 0.889], ["P", "4e", 0.4316, 0.013, 0.3143], ["O", "4e", 0.0707, 0.7162, 0.4312], ["O", "4e", 0.1013, 0.1881, 0.4963], ["O", "4e", 0.1382, 0.5489, 0.2049], ["O", "4e", 0.3192, 0.5963, 0.6885], ["O", "4e", 0.408, 0.204, 0.8288], ["O", "4e", 0.4073, 0.0563, 0.6267], ["F", "4e", 0.097, 0.0563, 0.3242], ["F", "4e", 0.405, 0.6424, 0.8993]], "relaxed_in": "r²SCAN", "starting_structure": "a measured one from the Crystallography Open Database"}, "values": {"refractive_index_at_long_wavelengths": 1.59, "electronic_permittivity": 2.52, "refractive_index_at_589_nm": 1.6, "refractive_index_at_589_nm_by_polarisation": {"at 20° from c": 1.57, "at 17° from a": 1.61, "along b": 1.64}, "birefringence_at_long_wavelengths": 0.059, "birefringence_at_589_nm": 0.07, "abbe_number": 43, "onset_of_direct_absorption_at_1_per_μm_eV": 4.06, "onset_above_band_gap_eV": 0.16, "onset_of_direct_absorption_at_10_per_μm_eV": 4.1, "direct_absorption_at_589_nm_per_μm": 0, "efficiency_of_an_ideal_solar_cell_0.5_μm_thick_by_direct_absorption_percent": 0.0}, "ground_state": {"method": "r²SCAN", "program": "dft", "energy_above_hull_meV_per_atom": 0, "magnetic_order": "ferrimagnetic", "kind_of_order_is_decided_in_this_method": false}, "notes_on_the_results": {"notes": ["Every transition is moved up by 2.64 eV, which makes the least direct gap 4.06 eV, as in HSE06. The band gap in HSE06 is 3.90 eV, and without a phonon or the flip of a spin nothing is absorbed between the two.", "The transition across r²SCAN's least direct gap, at the zone-boundary point k = (0.5, 0.5, −0.5), is forbidden or nearly so: its Kane energy 2|p|²/m is under 0.01 eV. No transition at that point up to 3.0 eV higher has a mean Kane energy of 1 eV. But absorption is strong just above that gap, so the transition across the least direct gap doesn't describe the edge.", "Some polarisation reaches 1 per μm at 4.06 eV, and at 4.50 eV all of them do, a spread of 0.44 eV. The first polarisation lies along b and the last at 21° from c, 90° apart.", "Up to 11 eV, the mean ε₂, smoothed by 0.1 eV, has peaks of 0.50 at 4.2 eV, 0.51 at 5.0 eV, 0.86 at 6.8 eV and 0.60 at 8.2 eV.", "The shift exceeds the gap that it corrects, so the strength of the absorption near the edge is uncertain. Where that absorption is strong, the index is uncertain too, even at long wavelengths. In a magnet one shift for all transitions is crude, and those within an ion's own shell, which colour many such crystals, are missing.", "The remaining notes are on the crystal's structure and ground state.", "The magnetic order is undecided, since the lowest states are too close to rank with confidence.", "The gap depends on the order: in r²SCAN and on the same k-points, another state, with opposed spins and no net moment, has a gap that is 0.23 eV wider.", "Without a U, the gap in r²SCAN of a compound with moments on an open d shell can be several times too narrow."]}, "run_times": {"this_property": ["HSE06 single point with band energies (50 atoms, 12 k-points, bands at 6 k-points, spin-polarised): 69 s on 32 vCPUs (AMD EPYC).", "r²SCAN single point with independent-particle optics (50 atoms, 72 k-points, 36-point k-mesh for the optics, 337 bands, k·p interpolation between the k-points, spin-polarised): 1.7 min on 16 vCPUs (AMD EPYC).", "r²SCAN single point with independent-particle optics (50 atoms, 72 k-points, 1 k-point for the optics, 63 empty bands, spin-polarised): 1.9 min on 16 vCPUs (AMD EPYC).", "Together these used 94 vCPU-minutes."]}}